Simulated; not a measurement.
{"formula": "Cu2AsS3", "space_group": "Cmc2_1", "property": "plasma frequency and Fermi velocity", "method": {"name": "r²SCAN", "program": "The DFT code and BoltzTraP2 26.3.1", "known_error": "In our tests on 28 metals, its plasma frequencies missed the measured ones by 13% in the median and were mostly too high, most of all in the magnets Fe and FeSn, at 1.7 and 2.6 times the measured."}, "notes": ["BoltzTraP2 interpolated the bands from 155 irreducible k-points. The sums over the Fermi surface are at 300 K, without spin–orbit coupling. The plasma frequency is Drude's, unscreened. All electrons are taken to have one mean free path λ, which isn't calculated. Correlations that make electrons heavier are left out."], "structure": {"cell": {"a": 10.775, "b": 7.253, "c": 6.043}, "sites": [["Cu", "8b", 0.1765, 0.1504, 0], ["As", "4a", 0, 0.3038, 0.4857], ["S", "4a", 0, 0.2601, 0.8506], ["S", "8b", 0.1754, 0.1473, 0.3731]], "relaxed_in": "r²SCAN", "starting_structure": "a calculated one from the Alexandria database"}, "values": {"plasma_frequency_eV": 2.38, "rms_fermi_velocity_1e5_m_per_s": 2.76, "resistivity_times_mean_free_path_1e-16_ohm_m2": 25.2, "lowest_plasma_frequency_eV": 1.87, "highest_plasma_frequency_eV": 3.02, "resistivity_times_mean_free_path_along_best_axis_1e-16_ohm_m2": 16.3, "resistivity_times_mean_free_path_along_worst_axis_1e-16_ohm_m2": 39.3}, "ground_state": {"method": "r²SCAN", "program": "dft", "energy_above_hull_meV_per_atom": 72, "magnetic_order": "none"}, "notes_on_the_results": {"notes": ["The plasma frequency is 3.02 eV along c, 2.08 along a and 1.87 along b, with a root mean square of 2.38. On their own k-mesh, these sums have 0.56 states per eV and atom at the Fermi level.", "The resistivity times λ is 16.3 × 10⁻¹⁶ Ω m² along c, 31.0 along a and 39.3 along b, with a harmonic mean of 25.2."]}, "run_times": {"this_property": ["r²SCAN single point with band energies, 3 runs (12 atoms, 192 k-points): from 18 s (bands at 72 k-points) to 35 s (bands at 320 k-points) on 16 vCPUs (AMD EPYC), summing to 74 s.", "BoltzTraP2, band interpolation and Boltzmann transport, 2 runs (12 atoms): 3 s (4 bands, 72 irreducible k-points) and 4 s (5 bands, 155 irreducible k-points) on 4 vCPUs (AMD EPYC).", "Together these used 20 vCPU-minutes."]}}